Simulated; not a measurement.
{"formula": "TaB2", "space_group": "P6/mmm", "property": "dilute substitutional solute", "of": {"solute": "Pd"}, "method": {"name": "r²SCAN supercell, relaxed in a fixed cell and corrected for its strain", "program": "dft", "known_error": "In pure non-magnetic metals, plain r²SCAN missed 22 measured heats of solution by 0.13 eV on average and up to 0.5, 32 changes of volume by 0.6 Å³ and up to 3.8, with transition metals' the worst, and 18 bindings with a vacancy by 0.07 eV and up to 0.2, and all three heats at saturation were 0.3 to 0.7 eV too high; no compound was checked."}, "notes": ["One atom of Pd took the place of one of Ta or B in a supercell of 81 atoms that repeats every 9.3 Å, and the atoms were relaxed in the fixed cell. Each of two unlike sites was calculated.", "No site between the atoms was calculated. Each relaxation kept its starting symmetry, so a lower form with less would have been missed. Zero-point motion and the entropy of vibrations are left out.", "The values leave out spin–orbit coupling."], "structure": {"cell": {"a": 3.09, "c": 3.306}, "sites": [["Ta", "1a", 0, 0, 0], ["B", "2d", "1/3", "2/3", 0.5]], "relaxed_in": "r²SCAN", "starting_structure": "a measured one from the Crystallography Open Database"}, "values": {"replaces": "Ta", "heat_of_solution_from_its_element_eV": 1.28, "chemical_potential_of_the_replaced_atom_for_that_heat_from_its_element_eV": -1.32, "heat_of_solution_at_saturation_eV": 1.52, "change_of_volume_Å3_per_solute_atom": 1.4, "strongest_binding_with_a_neighbouring_vacancy_eV": 0.53, "that_vacancy_is_of": "B"}, "ground_state": {"method": "r²SCAN", "program": "dft", "energy_above_hull_meV_per_atom": 65, "magnetic_order": "none"}, "notes_on_the_results": {"notes": ["Its heat of solution on Ta is 1.28 eV, counted from fcc Pd (space group Fm-3m, ferromagnetic in r²SCAN, unlike the real metal; the moments lower it by about 10 meV per atom). That is for the growth of the host that favours the solute most, with a chemical potential, counted from the element at 0 K, of −1.32 eV for Ta, in equilibrium with solid Ta₅B₁₂ from our own calculations. It would be 1.52 eV on B, in the growth that favours each. At saturation the heat on Ta is 1.52 eV, with chemical potentials, counted from the elements at 0 K, of −0.23 eV for Pd and −1.32 eV for Ta, in equilibrium with solid Ta₅B₁₂ from our own calculations and solid TaPdB (structure by analogy). That heat depends on how stable solid Ta₅B₁₂ and solid TaPdB really are, for which only a predicted structure was used. The higher that is, the less dissolves. The host lies 65 meV per atom above its competing phases, which set the chemical potentials. Its own atoms' are on average that much higher, and one element's may be several times that, which would shift the heats.", "Relaxing moves the nearest atoms: 12 B by 0.02 Å outwards on average. By the cell's stress and the host's bulk modulus, each atom of Pd would swell the crystal by 1.4 Å³, or 15% of a mean atom's volume. The Pd has next to no moment.", "Its binding energy with a vacancy of B at 2.43 Å is 0.53 eV, so they attract. There the Pd, which is on Ta, moves 0.67 Å towards the empty site, which is 28% of the way. With other neighbours it is 0.23 eV for Ta at 3.09 Å and −0.03 eV for Ta at 3.31 Å. Each is counted from the solute and the vacancy in cells of their own, with every cell corrected for its strain. A lone vacancy takes −1.26 eV on Ta and −1.06 eV on B, in the growth for which the heat of solution is given."]}, "run_times": {"this_property": ["Choice of a supercell: 3 s on 16 vCPUs (AMD EPYC).", "r²SCAN single point, 3 runs (3 atoms, 7,938 k-points): 9 to 10 s each on 4 vCPUs, summing to 29 s.", "r²SCAN single point, 17 runs: from 28 s (81 atoms, 3×3×3 k-mesh, spin-polarised) to 5.0 min (80 atoms, 294 k-points) on 16 vCPUs (AMD EPYC), summing to 28 min.", "r²SCAN relaxation in a fixed cell, 14 runs (3×3×3 k-mesh): from 18 s (81 atoms, 4 steps) to 94 s (80 atoms, 8 steps) on 16 vCPUs (AMD EPYC), summing to 9.1 min.", "Together these used 9.9 vCPU-hours.", "Its runs, timed or not, include those on the perfect crystal, but not any shared ones behind its elements' energies and its competing phases."]}}